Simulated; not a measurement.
{"formula": "C13H15FN2O2", "space_group": "C2/c", "property": "band gap", "method": {"name": "HSE06, without phonons or spin–orbit coupling, but for the values that name the coupling", "program": "dft", "known_error": ""}, "notes": ["Coordinates of k are in the reciprocal axes of the conventional cell."], "structure": {"cell": {"a": 16.16, "b": 10.165, "c": 7.373, "beta": 109.39}, "sites": [["C", "4e", 0, 0.1231, 0.25], ["C", "8f", 0.0706, 0.088, 0.8709], ["C", "8f", 0.0731, 0.0511, 0.3753], ["C", "8f", 0.1413, 0.1616, 0.9913], ["C", "8f", 0.1489, 0.1132, 0.5003], ["C", "8f", 0.2133, 0.0979, 0.1128], ["C", "8f", 0.2176, 0.0403, 0.6168], ["H", "4e", 0, 0.7458, 0.25], ["H", "8f", 0.0474, 0.3067, 0.3493], ["H", "8f", 0.0688, 0.4305, 0.6159], ["H", "8f", 0.071, 0.5028, 0.4334], ["H", "8f", 0.1372, 0.2682, 0.9866], ["H", "8f", 0.1532, 0.2197, 0.5045], ["H", "8f", 0.2244, 0.4123, 0.2869], ["H", "8f", 0.2323, 0.3466, 0.792], ["O", "8f", 0.1031, 0.4381, 0.5292], ["N", "4e", 0, 0.2533, 0.25], ["N", "4e", 0, 0.848, 0.25], ["F", "4e", 0, 0.5894, 0.25]], "relaxed_in": "r²SCAN+rVV10", "starting_structure": "a measured one from the Crystallography Open Database"}, "values": {"band_gap_eV": 2.78, "gap_type": "indirect, but nearly direct", "valence_top_at": "zone-boundary point k = (1, 0, 0)", "conduction_bottom_at": "Γ", "least_direct_gap_eV": 2.81, "least_direct_gap_at": "zone-boundary point k = (1, 0, 0)", "band_gap_with_spin_orbit_eV": 2.78}, "ground_state": {"method": "r²SCAN+rVV10", "program": "dft", "energy_above_hull_meV_per_atom": 121, "band_gap_eV": 2.19, "magnetic_order": "none"}, "notes_on_the_results": {"notes": ["Spin–orbit coupling doesn't change the gap in r²SCAN on this structure, and so is taken not to change HSE06's.", "The remaining notes are on the crystal's structure and ground state.", "Its volume ends 6% smaller than in the measured structure from which it began. The calculation leaves out thermal and zero-point expansion."]}, "run_times": {"this_property": ["HSE06 single point with band energies (66 atoms, 3×3×3 k-mesh, bands at 5 k-points): 18 s on 32 vCPUs (AMD EPYC).", "r²SCAN single point, 2 runs (66 atoms): 11 s (24 k-points) and 12 s (75 k-points) on 16 vCPUs (AMD EPYC).", "r²SCAN single point with band energies, 2 runs (66 atoms, 24 k-points): 14 s (bands at 36 k-points) and 22 s (bands at 69 k-points) on 16 vCPUs (AMD EPYC).", "r²SCAN+SOC single point with band energies (66 atoms, 24 k-points, with a search for the band edges over many further k-points): 25 s on 16 vCPUs (AMD EPYC).", "Together these used 32 vCPU-minutes.", "Of these, the runs added for a study of the band edges with spin–orbit coupling (methods run: r²SCAN, r²SCAN+SOC) used 22 vCPU-minutes.", "A calculation may also rest on runs that weren't added for it."]}}